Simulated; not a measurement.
{"formula": "Rb2Hg(CN)4", "space_group": "Fd-3m", "property": "effective masses", "method": {"name": "r²SCAN+rVV10 without spin–orbit coupling or phonons, as the bare bands' conductivity masses, averaged over each edge's carriers at 300 K", "program": "The DFT code and BoltzTraP2 26.3.1"}, "notes": ["The distance to the next band is the least at one k-point, among the states within 0.1 eV of the edge.", "Spin–orbit coupling on its heavy atoms can change the masses markedly.", "The remaining notes are on the crystal's structure and ground state.", "The gap in r²SCAN+rVV10 is typically 20 to 30% too narrow, by our tests."], "caution": "Some of these results are doubtful; see the notes after them.", "structure": {"origin_choice": 2, "cell": {"a": 13.108}, "sites": [["Rb", "16c", 0, 0, 0], ["Hg", "8b", 0.375, 0.375, 0.375], ["C", "32e", 0.2785, 0.2785, 0.2785], ["N", "32e", 0.2274, 0.2274, 0.2274]], "relaxed_in": "r²SCAN+rVV10", "starting_structure": "a calculated one from the Materials Cloud three-dimensional crystals database, as copied in the data set Massive Atomic Diversity"}, "values": {"electron_mass_mₑ": 8.4, "electron_density_of_states_mass_mₑ": 13, "effective_density_of_conduction_states_at_300_K_per_cm3": 1.1e+21, "conduction_bottom_at": "Γ", "distance_to_the_next_conduction_band_eV": 0.0, "hole_mass_mₑ": 22, "hole_density_of_states_mass_mₑ": 24, "effective_density_of_valence_states_at_300_K_per_cm3": 2.9e+21, "valence_top_at": "X", "distance_to_the_next_valence_band_eV": 0.0}, "ground_state": {"method": "r²SCAN+rVV10", "program": "dft", "energy_above_hull_meV_per_atom": 289, "magnetic_order": "none"}, "notes_on_the_results": {"notes": ["Three bands meet at the conduction bottom, to within 5 meV.", "Two bands meet at the valence top, to within 5 meV.", "The remaining notes are on the crystal's structure and ground state.", "Another structure of this formula, one from the Materials Project in space group R-3c, lies 5 meV per atom below the crystal."], "on_the_method": {"known_error": "We have no test on bands as narrow as its electrons' and holes', whose masses depend strongly on the functional, and whose real carriers often hop as small polarons."}}, "run_times": {"this_property": ["r²SCAN+rVV10 single point with band energies (22 atoms, 16 k-points, bands at 10 k-points): 15 s on 4 vCPUs (AMD EPYC).", "r²SCAN+rVV10 single point with band energies, 4 runs (22 atoms, 16 k-points): from 11 s (bands at 54 k-points) to 31 s (bands at 320 k-points) on 16 vCPUs (AMD EPYC), summing to 89 s.", "BoltzTraP2, band interpolation and Boltzmann transport (22 atoms, 13 bands, 101 irreducible k-points): 6 s on 4 vCPUs (AMD EPYC).", "Together these used 25 vCPU-minutes."]}}